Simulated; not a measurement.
{"formula": "RbSrMnCl5", "space_group": "C2/c", "property": "effective masses", "method": {"name": "r²SCAN+U+rVV10 without spin–orbit coupling or phonons, as the bare bands' conductivity masses, averaged over each edge's carriers at 300 K", "program": "The DFT code and BoltzTraP2 26.3.1"}, "notes": ["A carrier's mass is the harmonic mean over directions.", "The distance to the next band is the least at one k-point, among the states within 0.1 eV of the edge.", "A density-of-states mass is that of one band with both spins which would hold as many carriers.", "The moments are held in their order, which a real crystal may have lost at 300 K. Another order, even of nearly the same energy, can halve or double a heavy mass.", "These masses can depend strongly on the U, and with the same U two codes differed by a quarter in one of our tests. Real carriers in such a crystal may hop as small polarons, which are left out.", "The remaining notes are on the crystal's structure and ground state.", "In our tests on five chlorides and bromides, the gap in r²SCAN with a U was up to 1.5 eV too narrow.", "r²SCAN+U+rVV10 can choose the wrong magnetic order, or give one to a crystal that really has none."], "caution": "Some of these results are doubtful; see the notes after them.", "values": {"electron_mass_mₑ": 0.46, "electron_masses_by_direction_mₑ": {"at 12° from c": 0.5, "across that direction": 0.45}, "electron_density_of_states_mass_mₑ": 0.29, "effective_density_of_conduction_states_at_300_K_per_cm3": 3.9e+18, "conduction_bottom_at": "Γ", "distance_to_the_next_conduction_band_of_its_spin_eV": 1.41, "distance_to_the_conduction_bottom_of_the_other_spin_eV": 0.26, "hole_mass_mₑ": 3.3, "hole_masses_by_direction_mₑ": {"at 11° from the normal to the bc plane": 1.9, "along b": 5.0, "at 11° from c": 5.9}, "hole_density_of_states_mass_mₑ": 1.9, "effective_density_of_valence_states_at_300_K_per_cm3": 6.3e+19, "valence_top_at": "Γ", "distance_to_the_next_valence_band_of_its_spin_eV": 0.03, "distance_to_the_valence_top_of_the_other_spin_eV": 0.7}, "structure": {"cell": {"a": 9.021, "b": 12.48, "c": 9.872, "beta": 111.81}, "sites": [["Rb", "4e", 0, 0.3525, 0.25], ["Sr", "4a", 0, 0, 0], ["Mn", "4e", 0, 0.6829, 0.25], ["Cl", "4e", 0, 0.1004, 0.25], ["Cl", "8f", 0.1241, 0.2077, 0.6267], ["Cl", "8f", 0.1709, 0.4294, 0.9399]], "relaxed_in": "r²SCAN+U+rVV10 (U = 1.7 eV on Mn)", "starting_structure": "a calculated one from the Alexandria database"}, "ground_state": {"method": "r²SCAN+U+rVV10", "program": "dft", "energy_above_hull_meV_per_atom": 90, "magnetic_order": "ferromagnetic", "kind_of_order_is_decided_in_this_method": false}, "notes_on_the_results": {"notes": ["The remaining notes are on the crystal's structure and ground state.", "The magnetic order is undecided, since the lowest states are too close to rank with confidence.", "The gap depends on the order: in r²SCAN+U+rVV10 and on the same k-points, another state, with opposed spins and no net moment, has a gap that is 0.26 eV wider."], "on_the_method": {"known_error": "We have no test on magnets or on bands as narrow as its holes', whose masses depend strongly on the functional and the U, and whose real carriers often hop as small polarons."}}, "run_times": {"this_property": ["r²SCAN+U+rVV10 single point with band energies, 6 runs (16 atoms, 84 k-points, spin-polarised): from 21 s (bands at 32 k-points) to 1.8 min (bands at 320 k-points) on 16 vCPUs, summing to 6.4 min.", "BoltzTraP2, band interpolation and Boltzmann transport (16 atoms, 14 bands, 341 irreducible k-points): 17 s on 4 vCPUs (AMD EPYC).", "Together these used 1.7 vCPU-hours."]}}